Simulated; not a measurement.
{"formula": "Sn2Sb2Te5", "space_group": "P-3m1", "property": "one free layer's structure and bands, and the energy to peel it off the crystal", "method": {"name": "r²SCAN+rVV10, with HSE06 for the gap that is marked so", "program": "dft", "known_error": "In our tests its exfoliation energies lay within the wide scatter of measurements for three crystals and 35% under the one measurement for a fourth, the gaps of 11 monolayers were on average a fifth narrower than tunnelling spectra give on a substrate (which itself narrows them), and the ionisation energies of three dichalcogenides were within 0.15 eV of the usual values on a substrate, so that with the narrow gaps their affinities came out 0.4 to 0.6 eV too large, while wide-gap BN's ionisation energy was 1.5 eV too small. Those tests were all without HSE06."}, "notes": ["The layer's other figures leave out spin–orbit coupling.", "The shortest contact between the crystal's layers is Te–Te.", "The layer was relaxed with about 14 Å of vacuum between its images, keeping its symmetry, and wasn't tested for distortions or unstable vibrations. Its cell is converged to about 0.3% by its stress, with any steps made between relaxations in fixed cells.", "The space group and the ground state are the bulk crystal's, as are the sizes of the errors in the later notes, though their warnings about the method hold for the layer too.", "The remaining notes are on the crystal's structure and ground state.", "Without spin–orbit coupling, a narrow gap in r²SCAN+rVV10 of a compound of Sb, Te, Hg or Tl can be too wide as well as too narrow.", "With spin–orbit coupling a gap in r²SCAN+rVV10 is usually too narrow, so it needn't be nearer the real one than the gap without."], "caution": "Some of these results are doubtful; see the notes after them.", "structure": {"free_layer": {"layer_group_in_its_standard_setting": "p-3m1", "cell": {"a": 4.352, "b": 4.352, "gamma": 120.0}, "columns": ["element", "x", "y", "height_Å"], "atoms": [["Sn", 0.3333, 0.6667, -1.903], ["Sn", 0.6667, 0.3333, 1.903], ["Sb", 0.0, 0.0, -5.739], ["Sb", 0.0, 0.0, 5.739], ["Te", 0.3333, 0.6667, -7.37], ["Te", 0.6667, 0.3333, -3.757], ["Te", 0.0, 0.0, 0.0], ["Te", 0.3333, 0.6667, 3.757], ["Te", 0.6667, 0.3333, 7.37]], "relaxed_in": "r²SCAN+rVV10"}, "bulk_crystal": {"cell": {"a": 4.369, "c": 17.587}, "sites": [["Sn", "2d", "1/3", "2/3", 0.1076], ["Sb", "2c", 0, 0, 0.3246], ["Te", "1a", 0, 0, 0], ["Te", "2d", "1/3", "2/3", 0.4179], ["Te", "2d", "1/3", "2/3", 0.7872]], "relaxed_in": "r²SCAN+rVV10", "starting_structure": "a calculated one, made by putting other elements into a structure from the Materials Project or the Crystallography Open Database and relaxing it with the learned potential PET-OMat"}}, "values": {"exfoliation_energy_meV_per_Å2": 19.6, "exfoliation_energy_meV_per_atom": 36, "layer_band_gap_eV": 0.57, "layer_gap_is_direct": true, "layer_valence_top_at": "a point 0.1 of the way from Γ to M", "layer_conduction_bottom_at": "a point 0.1 of the way from Γ to M", "layer_band_gap_hse06_eV": 0.71, "layer_band_gap_with_spin_orbit_eV": 0.31, "layer_ionisation_energy_eV": 4.77, "layer_electron_affinity_eV": 4.2, "layer_magnetic_order": "none", "layer_thickness_between_outermost_nuclei_Å": 14.74, "layer_strain_when_freed_percent": -0.4, "layer_spacing_in_the_crystal_Å": 17.59, "shortest_contact_between_layers_Å": 3.84}, "ground_state": {"method": "r²SCAN+rVV10", "program": "dft", "energy_above_hull_meV_per_atom": 2, "magnetic_order": "none"}, "notes_on_the_results": {"notes": ["Where the edges lie is less sure than the gap, since other valleys may come close.", "In HSE06, by the DFT code, at the same positions and without spin–orbit coupling, the layer's gap is 0.71 eV, direct or nearly so. The crystal's gap in HSE06 is 0.44 eV.", "In the DFT code's r²SCAN+rVV10, the layer's gap is 0.31 eV with spin–orbit coupling and 0.57 eV without. The gaps alone don't show whether it has inverted the bands."]}, "run_times": {"this_property": ["r²SCAN+rVV10 single point, 7 runs (9 atoms): from 9 s (36 k-points, cell with vacuum) to 19 s (147 k-points) on 4 vCPUs (AMD EPYC), summing to 90 s.", "r²SCAN+rVV10 single point (9 atoms, 147 k-points): 10 s on 16 vCPUs (AMD EPYC).", "r²SCAN+rVV10 relaxation in a fixed cell, 3 runs (9 atoms, 49 k-points, cell with vacuum): from 7 s (4 steps) to 9 s (5 steps) on 16 vCPUs (AMD EPYC), summing to 24 s.", "r²SCAN+rVV10 single point with band energies, 6 runs (9 atoms, 49 k-points, cell with vacuum): from 8 s (bands at 38 k-points) to 12 s (bands at 63 k-points) on 16 vCPUs (AMD EPYC), summing to 55 s.", "r²SCAN+rVV10 single point with band energies, 6 runs (9 atoms, 49 k-points, cell with vacuum): from 11 s (bands at 8 k-points) to 19 s (bands at 21 k-points) on 4 vCPUs (AMD EPYC), summing to 90 s.", "HSE06 single point with band energies, 2 runs (9 atoms): 41 s (36 k-points, bands at 5 k-points, cell with vacuum) and 51 s (72 k-points, bands at 7 k-points) on 16 vCPUs (AMD EPYC).", "r²SCAN+rVV10+SOC single point with band energies, 2 runs (9 atoms, 36 k-points, cell with vacuum): 16 s (bands at 12 k-points) and 16 s (with a search for the band edges over many further k-points) on 16 vCPUs (AMD EPYC).", "Together these used 69 vCPU-minutes."]}}